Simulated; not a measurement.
{"title": "First ligand exchange, on hydroxylated rutile SnO₂(110), with 4.7 terminal OH and 4.7 bridging OH per nm²: SnMe(NMe₂)₃ binds at O–H and loses NMe₂ as HNMe₂", "sort": "first ligand exchange", "process": "Steps of this sort occur in a precursor's half-cycle of atomic layer deposition. These molecules and this surface are one of many combinations that were calculated for comparison, and need not be a working process.", "equation": "O–H* + SnMe(NMe₂)₃ → O–SnMe(NMe₂)₂* + HNMe₂", "notation": "A star marks what is bound to the surface. Me is methyl and NMe₂ is dimethylamido.", "surface": "hydroxylated rutile SnO₂(110), with 4.7 terminal OH and 4.7 bridging OH per nm²", "molecules": ["SnMe(NMe₂)₃, tris(dimethylamido)(methyl)tin", "HNMe₂, dimethylamine"], "series": [{"series": "on several surfaces: SnMe(NMe₂)₃ binds at X–H and loses NMe₂ as HNMe₂", "what_changes": "the surface", "here": "hydroxylated rutile SnO₂(110), with 4.7 terminal OH and 4.7 bridging OH per nm²"}, {"series": "on hydroxylated rutile SnO₂(110), with 4.7 terminal OH and 4.7 bridging OH per nm²: a precursor of Sn binds at O–H and loses NMe₂ as HNMe₂", "what_changes": "the rest of the precursor", "here": "SnMe(NMe₂)₃"}, {"series": "on hydroxylated rutile SnO₂(110), with 4.7 terminal OH and 4.7 bridging OH per nm²: SnMe(NMe₂)₃ binds at O–H and loses L as HL", "what_changes": "which ligand L reacts", "here": "NMe₂"}, {"series": "on hydroxylated rutile SnO₂(110), with 4.7 terminal OH and 4.7 bridging OH per nm²: SnMe(NMe₂)₃ loses one NMe₂ after another, the first as it arrives from the gas", "what_changes": "the number of ligands already lost", "here": 0}], "method": {"slab": "The slab was cut from the bulk crystal, with 4 trilayers, of which the lowest 2 are held. Water was split on it, at places that were sought with the learned potential PET-MAD and ranked in r²SCAN+rVV10. Its back has the same ending, which is held too. The cell has r²SCAN+rVV10's own lattice constants. Binding on this face changes with the number of layers. On the bare slab, split water is bound about 0.1 eV (6%) more weakly than with five or six. For this record DFT relaxed all but the 90 held atoms of the slab's 180 (Sn₄₈H₂₄O₁₀₈), in a periodic cell of 11.71 by 11.71 Å at 70° (1.29 nm²) that is 35 Å high.", "dft": "Plane-wave PAW DFT in our DFT code, with a cutoff of 540 eV (around which the plane waves fade out), the Γ point alone, Gaussian smearing of 0.01 eV and a dipole correction. Each gas is one molecule in a box, at the same cutoff. Structures were converged on r²SCAN+rVV10's own forces, to 0.03 eV/Å unless a doubt says otherwise, by our optimiser, in which a learned potential only chooses the next point. Each energy is then a single point with a search for lower electronic states, magnetic ones included. The values in HSE06-D3(BJ), rev-vdW-DF2 and RPBE are such single points on r²SCAN+rVV10's structures, and not those methods' own minima or saddles. RPBE has no dispersion term, so can put a state that dispersion binds, as it does a large adsorbed molecule, far too high.", "search": "Paths were searched with the potential PET-MAD (PET-MAD-S 1.6, learned from r²SCAN without spin), with D3(BJ) added. From 28 choices of reacting atoms it relaxed 224 poses with the bonds half made, tried to climb from 32 of them to saddles, and drove the bonds from 20 other starts, and found 28 paths, repeats included. The choices were of these sorts: at an OH bonded to one Sn, with that group's own hydrogen; at an OH bonded to two Sn, with that group's own hydrogen; at an OH bonded to two Sn, with the proton of a neighbour, an OH bonded to one Sn; at an OH bonded to one Sn, with the proton of a neighbour, an OH bonded to one Sn; at an OH bonded to one Sn, with the proton of a neighbour, an OH bonded to two Sn; at an OH bonded to two Sn, with the proton of a neighbour, an OH bonded to two Sn; at an OH bonded to two Sn, with that group's own hydrogen, from a start that also touches an OH bonded to one Sn; at an OH bonded to one Sn, with that group's own hydrogen, from a start that also touches an OH bonded to two Sn; and 3 more. A second learned potential made 190 further searches for saddles and relaxed 200 poses of the adsorbed gas. One of the lowest paths was then tried in DFT. A lower path, or another reaction altogether, may exist. Any barrier between the gas and the path's start wasn't searched for in DFT."}, "known_errors": ["This sort of step missed our check against measurements. Against 4 measured apparent activation energies, of silanes with silica's OH and of water with Al–CH₃, with zero-point terms added, r²SCAN+rVV10 was off by 0.27 eV on average (31% of their mean size), and too low in 2. On the same structures the error was 0.26 eV (30%) in HSE06-D3(BJ), 0.28 eV (33%) in rev-vdW-DF2, 0.48 eV (56%) in RPBE. Of 5 differences over 0.3 eV between those cases, r²SCAN+rVV10 had the right sign in 3, and was off by 0.45 eV (55%) on average. One reference was measured in supercritical CO₂, and one is our slope through two measured rates. No barrier of a metal precursor, or on a nitride, was checked. As a rough test of energies, one molecule's ligand exchanges in r²SCAN+rVV10 released this share of a whole cycle's measured heat, which includes the film's condensation: 72% for Al₂O₃.", "In 97 random steps of this kind, searched with one potential, a second search with twice the tries found a path more than 0.1 eV lower, or one with no barrier, in 16, where barriers averaged 0.9 eV. Three slower ones hadn't ended, and neither search can find a mechanism that wasn't among its routes.", "On our structures, mostly of non-metals, VASP's single points repeated 133 of r²SCAN+rVV10's barriers to 0.008 eV on average (1% of their mean size), and 159 reaction energies to 0.012 eV (1%). A finer k-mesh moved such values by under 0.01 eV on average (under 1%), and by 0.17 eV at most.", "Energies are electronic ones, extrapolated to no smearing, with no zero-point, thermal or entropy terms and no spin–orbit coupling. They hold for this slab and coverage, and the slab's size wasn't varied for this case."], "reacting_bonds": {"site_and_mechanism": "at an OH bonded to one Sn, with the proton of a neighbour, an OH bonded to two Sn", "bonds_to_form": ["H167–N187", "Sn181–O174"], "bonds_to_break": ["O161–H167"], "bonds_free_to_break_or_stay": ["Sn181–N187"]}, "outcome": "No barrier was found along this path. DFT followed it downhill to the reacted state. It starts 0.67 eV below the reactants apart, with the gas's nearest atom 2.2 Å from one of the surface's. The gas can also stay whole, as the adsorbed complex, and the barrier from that is unknown. The path's largest rise is from the path's end to the products apart.", "values": [{"quantity": "barrier from the path's start to its end", "definition": "No saddle was found, in r²SCAN+rVV10. The other methods didn't test that.", "eV": {"r²SCAN+rVV10": 0.0}}, {"quantity": "largest rise", "definition": "Each method's own largest rise from one state to a later one, between the reactants and the products, among the states that it calculated, but for the adsorbed complex. In r²SCAN+rVV10 it's from the path's end to the products apart.", "eV": {"r²SCAN+rVV10": 0.66, "HSE06-D3(BJ)": 0.54, "rev-vdW-DF2": 0.5, "RPBE": 0.0}, "agreement": "The slab's 3 methods with dispersion span 0.16 eV, or 24% of r²SCAN+rVV10's value."}, {"quantity": "adsorption energy", "definition": "The energy of the adsorbed complex less that of the reactants apart. It's negative where the gas binds, before it reacts. Only places near the reacting sites were searched.", "eV": {"r²SCAN+rVV10": -1.08, "HSE06-D3(BJ)": -1.13, "rev-vdW-DF2": -1.0, "RPBE": 0.32}, "agreement": "The slab's 3 methods with dispersion agree on the sign, and span 0.13 eV, or 12% of r²SCAN+rVV10's value. RPBE, without dispersion, has the opposite sign to r²SCAN+rVV10."}, {"quantity": "reaction energy", "definition": "The energy of the products apart less that of the reactants apart. It's negative where the step releases energy. The surface after was relaxed from this path's end, and may not be in its lowest form.", "eV": {"r²SCAN+rVV10": -1.15, "HSE06-D3(BJ)": -1.25, "rev-vdW-DF2": -1.08, "RPBE": -0.27}, "agreement": "The slab's 3 methods with dispersion agree on the sign, and span 0.17 eV, or 15% of r²SCAN+rVV10's value. RPBE, without dispersion, has the same sign as r²SCAN+rVV10."}, {"quantity": "reaction energy to the lowest product found", "definition": "The same equation's energy, to the lowest product of a separate search over sites and conformers, which a learned potential proposed and DFT relaxed. No path to that product was calculated. This case's series take this value. Its route or site, before it relaxed: at an OH bonded to two Sn, with that group's own hydrogen. In it O161 is bonded to Sn150, Sn147 and Sn181; Sn181 is bonded to N187, N205, O161, C182 and O174. It's the lower of the two in r²SCAN+rVV10, but in RPBE the product of the plain reaction energy lies lower.", "eV": {"r²SCAN+rVV10": -1.31, "HSE06-D3(BJ)": -1.29, "rev-vdW-DF2": -1.09, "RPBE": 0.03}, "agreement": "The slab's 3 methods with dispersion agree on the sign, and span 0.22 eV, or 17% of r²SCAN+rVV10's value."}, {"quantity": "reaction energy before anything leaves", "definition": "The energy of the path's end less that of the reactants apart.", "eV": {"r²SCAN+rVV10": -1.81, "HSE06-D3(BJ)": -1.8, "rev-vdW-DF2": -1.58, "RPBE": 0.0}, "agreement": "The slab's 3 methods with dispersion agree on the sign, and span 0.23 eV, or 13% of r²SCAN+rVV10's value."}, {"quantity": "desorption energy of what leaves", "definition": "The energy of the products apart less that of the path's end. It includes the surface's relaxation afterwards, and no barrier to it was searched for.", "eV": {"r²SCAN+rVV10": 0.66, "HSE06-D3(BJ)": 0.54, "rev-vdW-DF2": 0.5, "RPBE": -0.27}, "agreement": "The slab's 3 methods with dispersion agree on the sign, and span 0.16 eV, or 24% of r²SCAN+rVV10's value. RPBE, without dispersion, has the opposite sign to r²SCAN+rVV10."}], "states": {"about": "All of these are r²SCAN+rVV10's, unless a key names another method. An atom's number is its place in the cell, and a bonded neighbour is any atom within about 1.3 times the sum of the covalent radii, which at a saddle can be a mere contact. Energies count from the surface before the step, with any arriving gas far away. Stiff vibrations are the harmonic ones above 1300 cm⁻¹, of the atoms around the reacting bonds alone. A slab's gap and edges are those of the whole thin slab at its k-points, surface states and underside included, so they aren't the material's own. Where a molecule has no bound empty level, its LUMO is a state of its box. The dipole is the whole cell's, and is positive where its positive end is on top.", "in_order": [{"state": "the surface before the step", "is": "a minimum", "lengths_Å": {"O161–H167": 1.0}, "stiff_vibrations_per_cm": [3002, 3734], "bonded_neighbours_Å": {"O161": "H167 1.00, Sn150 2.10, Sn147 2.11", "H167": "O161 1.00", "O174": "H175 0.97, Sn144 2.02"}, "bader_charges_e": {"O161": -1.27, "H167": 0.64, "O174": -1.24}, "gap_eV": {"r²SCAN+rVV10": 2.29, "HSE06-D3(BJ)": 3.39}, "band_edges_from_the_vacuum_eV": {"r²SCAN+rVV10": {"highest_filled": -7.49, "lowest_empty": -5.2}, "HSE06-D3(BJ)": {"highest_filled": -8.39, "lowest_empty": -5.0}}, "dipole_e_Å": -0.01}, {"state": "the arriving gas", "is": "a molecule of SnC₇H₂₁N₃", "lengths_Å": {"Sn181–N187": 2.04}, "bonded_neighbours_Å": {"Sn181": "N205 2.03, N187 2.04, N196 2.04, C182 2.14", "N187": "C188 1.45, C186 1.45, Sn181 2.04"}, "bader_charges_e": {"Sn181": 2.01, "N187": -1.24}, "homo_lumo_gap_eV": {"r²SCAN+rVV10": 3.96, "HSE06-D3(BJ)": 4.55}}, {"state": "the adsorbed complex", "is": "a minimum off the path, the lowest that was found with the gas whole, which may lie at another site", "energy_eV": -1.08, "lengths_Å": {"Sn181–N187": 2.08, "N187–H179": 1.73, "N205–H175": 1.87}, "stiff_vibrations_per_cm": [2792, 3240], "bonded_neighbours_Å": {"H175": "O174 0.99", "H179": "O172 1.01", "Sn181": "N196 2.04, N205 2.05, N187 2.08, C182 2.13", "N187": "C186 1.46, C188 1.47, Sn181 2.08", "N205": "C206 1.46, C204 1.46, Sn181 2.05"}, "bader_charges_e": {"H175": 0.61, "H179": 0.62, "Sn181": 1.98, "N187": -1.19, "N205": -1.22, "sum over the atoms from the gas": 0.12}, "gap_eV": {"r²SCAN+rVV10": 0.21, "HSE06-D3(BJ)": 1.05}, "dipole_e_Å": 0.44}, {"state": "the path's start", "is": "no minimum, but the point from which DFT's free relaxation began, as the potential's search placed it", "energy_eV": -0.67, "lengths_Å": {"H167–N187": 3.01, "Sn181–O174": 3.52, "O161–H167": 1.0, "Sn181–N187": 2.03}}, {"state": "the path's end", "is": "a minimum", "energy_eV": -1.81, "lengths_Å": {"H167–N187": 1.05, "Sn181–O174": 2.35, "O161–H167": 1.7, "Sn181–N187": 2.21}, "stiff_vibrations_per_cm": [1567, 2969, 3529], "bonded_neighbours_Å": {"O161": "Sn147 2.00, Sn150 2.01", "H167": "N187 1.05", "O174": "H175 0.98, Sn144 2.07, Sn181 2.35", "Sn181": "N205 2.06, N196 2.07, N187 2.21, C182 2.14, O174 2.35", "N187": "H167 1.05, C188 1.48, C186 1.48, Sn181 2.21"}, "bader_charges_e": {"O161": -1.27, "H167": 0.5, "O174": -1.27, "Sn181": 2.06, "N187": -1.15}, "gap_eV": {"r²SCAN+rVV10": 0.69, "HSE06-D3(BJ)": 1.56}, "dipole_e_Å": 0.79}, {"state": "the surface after the step", "is": "a minimum", "lengths_Å": {"Sn181–O174": 2.03}, "stiff_vibrations_per_cm": [1333, 2491], "bonded_neighbours_Å": {"O161": "Sn147 2.02, Sn150 2.02", "O174": "H175 1.03, Sn181 2.03, Sn144 2.07", "Sn181": "N196 2.01, N205 2.05, O174 2.03, C182 2.12"}, "bader_charges_e": {"O161": -1.27, "O174": -1.31, "Sn181": 2.05}, "gap_eV": {"r²SCAN+rVV10": 0.78, "HSE06-D3(BJ)": 1.66}, "band_edges_from_the_vacuum_eV": {"r²SCAN+rVV10": {"highest_filled": -5.14, "lowest_empty": -4.36}, "HSE06-D3(BJ)": {"highest_filled": -5.81, "lowest_empty": -4.15}}, "dipole_e_Å": 0.6}, {"state": "the leaving gas", "is": "a molecule of C₂H₇N", "lengths_Å": {"H167–N187": 1.01}, "stiff_vibrations_per_cm": [1477, 3517], "bonded_neighbours_Å": {"H167": "N187 1.01", "N187": "H167 1.01, C186 1.45, C188 1.45"}, "bader_charges_e": {"H167": 0.34, "N187": -1.03}, "homo_lumo_gap_eV": {"r²SCAN+rVV10": 5.15, "HSE06-D3(BJ)": 5.61}}]}, "structures": {"about": "Positions in Å of the reacting groups and the atoms that hold them, with the vacuum along +z. The slab is periodic in its plane, so two bonded atoms may be printed a cell apart. The minima and saddles are r²SCAN+rVV10's.", "the path's start": "Sn144 5.89 8.30 18.53; Sn147 2.67 10.12 18.44; Sn150 5.29 11.95 18.46; O161 4.06 10.91 19.81; H167 4.58 10.18 20.26; O174 5.53 8.69 20.49; H175 4.85 8.07 20.77; Sn181 5.57 8.96 24.00; C182 4.81 6.99 23.66; H183 3.80 6.93 24.07; H184 5.45 6.27 24.17; H185 4.78 6.76 22.59; C186 4.88 11.78 23.08; N187 4.38 10.43 23.25; C188 2.95 10.38 23.49; H189 4.67 12.42 23.96; H190 5.96 11.77 22.92; H191 4.41 12.25 22.21; H192 2.65 10.95 24.38; H193 2.61 9.35 23.61; H194 2.42 10.81 22.63; C195 5.63 10.47 26.68; N196 5.72 9.18 26.04; C197 5.47 8.10 26.96; H198 5.84 11.28 25.97; H199 6.36 10.56 27.50; H200 4.63 10.66 27.11; H201 4.52 8.21 27.50; H202 5.47 7.13 26.45; H203 6.26 8.06 27.73; C204 8.16 8.07 22.94; N205 7.44 9.32 23.20; C206 8.27 10.22 23.98; H207 7.52 7.36 22.42; H208 9.03 8.26 22.30; H209 8.53 7.59 23.86; H210 7.76 11.16 24.16; H211 8.56 9.80 24.96; H212 9.19 10.44 23.43", "the path's end": "Sn144 5.91 8.30 18.54; Sn147 2.72 10.16 18.48; Sn150 5.26 11.93 18.49; O161 4.02 10.98 19.75; H167 4.52 10.25 21.21; O174 5.63 8.25 20.59; H175 4.86 7.66 20.65; Sn181 5.85 8.56 22.91; C182 5.39 6.47 22.88; H183 4.32 6.30 22.76; H184 5.74 6.03 23.81; H185 5.91 6.03 22.03; C186 5.07 11.59 22.61; N187 4.57 10.24 22.25; C188 3.19 10.05 22.72; H189 5.01 11.73 23.69; H190 6.10 11.69 22.28; H191 4.47 12.34 22.10; H192 3.16 10.10 23.81; H193 2.83 9.07 22.39; H194 2.54 10.82 22.29; C195 5.82 10.15 25.65; N196 5.53 8.94 24.92; C197 4.56 8.14 25.63; H198 6.54 10.77 25.14; H199 6.24 9.91 26.64; H200 4.91 10.76 25.84; H201 3.62 8.69 25.83; H202 4.29 7.24 25.08; H203 4.95 7.82 26.61; C204 8.59 7.91 22.24; N205 7.80 9.11 22.53; C206 8.49 9.94 23.51; H207 8.08 7.30 21.49; H208 9.55 8.21 21.81; H209 8.79 7.30 23.13; H210 8.00 10.91 23.61; H211 8.57 9.48 24.50; H212 9.51 10.13 23.14"}, "run_times": ["search for the step's paths with the learned potential PET-MAD and D3(BJ) (212 atoms): 9,958 s on 16 vCPUs (AMD EPYC).", "first guesses at the step's saddles with the learned potential PET-MAD and D3(BJ) (212 atoms): 987 s on 16 vCPUs (AMD EPYC).", "searches for saddles and their ends with a learned potential, and not DFT, 3 runs (212 atoms): 52 to 456 s each on one shared H100.", "turning groups about their bonds, with no energies: 5 s on 4 vCPUs (AMD EPYC).", "relaxations with a learned potential, and not DFT, 2 runs (202 to 212 atoms): 39 to 81 s each on one shared H100.", "checks of the proposed structures with the learned potential PET-MAD and D3(BJ), 2 runs (212 atoms): 165 to 726 s each on 8 vCPUs (AMD EPYC).", "r²SCAN+rVV10 relaxation in our DFT code, with the learned potential PET-MAD choosing the steps, 10 runs (180 to 212 atoms): 66 to 841 s each on 16 vCPUs (AMD EPYC, Intel Xeon).", "r²SCAN+rVV10 single point in our DFT code, with a search for lower electronic states, 12 runs (180 to 212 atoms): 91 to 741 s each on 16 vCPUs (AMD EPYC, AMD EPYC 9755, Intel Xeon).", "r²SCAN+rVV10 relaxation of a molecule in our DFT code, with the learned potential PET-MAD choosing the steps (32 atoms): 41 s on 16 vCPUs (Intel Xeon).", "r²SCAN+rVV10 single point of a molecule in our DFT code, with a search for lower electronic states (32 atoms): 67 s on 16 vCPUs (Intel Xeon).", "r²SCAN+rVV10 search for saddles and their ends in our DFT code, with the learned potential PET-MAD choosing the steps (212 atoms): 359 s on 16 vCPUs (AMD EPYC).", "search for the lowest product with the learned potential PET-MAD and D3(BJ) (212 atoms): 1,887 s on 16 vCPUs (AMD EPYC).", "r²SCAN+rVV10 relaxation of a molecule in our DFT code, with the learned potential PET-MAD choosing the steps, 2 runs (10 atoms): 17 to 29 s each on 8 vCPUs (AMD EPYC).", "r²SCAN+rVV10 single point of a molecule in our DFT code, with a search for lower electronic states, 2 runs (10 atoms): 19 to 32 s each on 8 vCPUs (AMD EPYC, AMD EPYC 9755).", "rev-vdW-DF2 single point in our DFT code, with a search for lower electronic states, 2 runs (180 to 202 atoms): 101 to 532 s each on 16 vCPUs (AMD EPYC, Intel Xeon).", "RPBE single point in our DFT code, with a search for lower electronic states, 2 runs (180 to 202 atoms): 91 to 118 s each on 16 vCPUs (AMD EPYC, AMD EPYC 9755).", "HSE06-D3(BJ) single point in our DFT code, with a search for lower electronic states (202 atoms): 20 s on one H100.", "rev-vdW-DF2 single point of a molecule in our DFT code, with a search for lower electronic states (32 atoms): 23 s on 16 vCPUs (AMD EPYC).", "RPBE single point of a molecule in our DFT code, with a search for lower electronic states (32 atoms): 79 s on 16 vCPUs (Intel Xeon).", "HSE06-D3(BJ) single point of a molecule in our DFT code, with a search for lower electronic states (32 atoms): 16 s on one H100.", "rev-vdW-DF2 single point of a molecule in our DFT code, with a search for lower electronic states (10 atoms): 17 s on 8 vCPUs (AMD EPYC).", "RPBE single point of a molecule in our DFT code, with a search for lower electronic states (10 atoms): 12 s on 8 vCPUs (AMD EPYC).", "HSE06-D3(BJ) single point of a molecule in our DFT code, with a search for lower electronic states (10 atoms): 20 s on 8 vCPUs (AMD EPYC).", "HSE06-D3(BJ) single point in our DFT code, with a search for lower electronic states (180 atoms): 17 s on one H200.", "rev-vdW-DF2 single points on 3 structures in our DFT code, with a search for lower electronic states (212 atoms): 469 s on 16 vCPUs (Intel Xeon).", "RPBE single points on 3 structures in our DFT code, with a search for lower electronic states (212 atoms): 747 s on 16 vCPUs (Intel Xeon).", "HSE06-D3(BJ) single points on 3 structures in our DFT code, with a search for lower electronic states (212 atoms): 64 s on one H100.", "r²SCAN+rVV10 force constants by finite differences in our DFT code, 5 runs (32 to 212 atoms): 503 to 2,325 s each on 16 vCPUs (AMD EPYC, AMD EPYC 9755, Intel Xeon).", "r²SCAN+rVV10 force constants by finite differences in our DFT code (10 atoms): 70 s on 8 vCPUs (AMD EPYC)."]}